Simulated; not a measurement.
{"formula": "MnS3O9", "space_group": "Cc", "property": "orbital make-up of the electronic states", "method": {"name": "r²SCAN+U (U = 1.7 eV on Mn), with Löwdin's projections of the states", "program": "our DFT code", "known_error": "In our tests on eleven compounds of Cr to Ni, VASP's U, which acts on other orbitals than our DFT code's, gave the d states 1 to 9 points more of the valence edge, in one made the lowest empty state another band's, and moved the d states' centre up by up to 0.4 eV and the anion's p down by up to 0.6 in the five where those were compared, while another choice of orbitals often changes a share by 10 to 60% of itself."}, "notes": ["Our DFT code projects the states on free atoms' orbitals, made orthogonal by Löwdin's method, and our own script averages over energy, so counts and shares are approximate.", "A shell's centre is the mean energy of the middle 80% of its filled states, over all its element's atoms, and its marks are the means around their 10% and 90% points. Its count includes its share of the bonds, so a formally empty shell has one too.", "What a shell has below the lowest energy that is counted, as in the 2s bands of N, O and F, is left out, so its count can be short.", "Energies are from the valence-band top, and states are counted down to −12 eV. A shell may have gaps between its marks, so its centre is a mean and needn't be a level. Weight in a distant band can pull a mark far out, and the centre too.", "The U lowers the filled states of the shell that it acts on and raises the empty ones, so these figures depend on its size.", "The shares of the highest filled and the lowest empty state are means over any states that are degenerate with them. Those within 0.3 eV can differ, since a flatter band nearby can outweigh that state.", "The rest of the states lies in shells that aren't named, such as most elements' outer s, or in no orbital, as between the atoms. Most metals' empty p shells aren't projected on, so their neighbours' counts and shares take in part of that weight.", "The remaining notes are on the crystal's structure and ground state.", "In our tests on oxides of divalent Mn or Ni, the gap in r²SCAN with a U was mostly too narrow, by up to 1.8 eV.", "r²SCAN+U can choose the wrong magnetic order, or give one to a crystal that really has none."], "caution": "The crystal's structure or ground state is in some doubt; see the notes after the results.", "structure": {"cell": {"a": 15.583, "b": 7.318, "c": 9.073, "beta": 132.54}, "sites": [["Mn", "4a", 0, 0.2572, 0], ["S", "4a", 0.145, 0.4371, 0.8723], ["S", "4a", 0.2619, -0.0082, 0.8761], ["S", "4a", 0.3827, 0.436, 0.6676], ["O", "4a", 0.0468, 0.4455, 0.2202], ["O", "4a", 0.1232, 0.3341, 0.9813], ["O", "4a", 0.1415, 0.0675, 0.244], ["O", "4a", 0.2423, 0.4129, 0.5359], ["O", "4a", 0.1918, 0.3337, 0.806], ["O", "4a", 0.319, 0.0377, 0.3026], ["O", "4a", 0.4339, 0.3117, 0.8287], ["O", "4a", 0.4083, 0.3704, 0.2207], ["O", "4a", 0.3917, 0.3868, 0.5226]], "relaxed_in": "r²SCAN+U (U = 1.7 eV on Mn)", "starting_structure": "a calculated one from the Alexandria database"}, "values": {"filled_shells": {"Mn 3d": {"electrons_per_atom": 5.1, "centre_eV": -2.13, "lower_mark_eV": -4.9, "upper_mark_eV": -0.5}, "S 3p": {"electrons_per_atom": 1.6, "centre_eV": -6.51, "lower_mark_eV": -9.8, "upper_mark_eV": -3.3}, "O 2p": {"electrons_per_atom": 4.8, "centre_eV": -3.9, "lower_mark_eV": -7.9, "upper_mark_eV": -1.3}}, "shares_within_0.3_eV_of_the_valence_band_top_percent": {"Mn 3d": 50, "O 2p": 44, "S 3p": 1, "the rest": 5}, "shares_within_0.3_eV_of_the_conduction_band_bottom_percent": {"S 3p": 53, "O 2p": 42, "Mn 3d": 1, "the rest": 4}, "shares_of_the_highest_filled_state_percent": {"Mn 3d": 48, "O 2p": 46, "S 3p": 1, "the rest": 4}, "shares_of_the_lowest_empty_state_percent": {"S 3p": 53, "O 2p": 42, "Mn 3d": 1, "the rest": 4}}, "ground_state": {"method": "r²SCAN+U", "program": "our DFT code", "energy_above_hull_meV_per_atom": 35, "magnetic_order": "antiferromagnetic"}, "notes_on_the_results": {"notes": ["The remaining notes are on the crystal's structure and ground state.", "The crystal's relaxation moved far from the starting structure.", "Started from a learned potential's guess instead, DFT relaxes the crystal into another form, with space group Cc and 14.01 Å³ per atom, which is 11 meV per atom lower, and which the energy above the hull doesn't count."]}, "run_times": {"this_property": ["Our DFT code, r²SCAN+U single point with density of states (26 atoms, 4×4×4 k-mesh, 9×9×9 k-mesh for the density of states, spin-polarised): 6.7 min on 16 vCPUs (AMD EPYC)."]}}